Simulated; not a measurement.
{"formula": "CuInS2", "space_group": "Pna2_1", "property": "electric field gradients and quadrupole couplings", "method": {"name": "r²SCAN", "program": "dft", "known_error": "In our tests on 74 crystals, 83 quadrupole couplings of various elements lay typically 10% from the measured ones, and within 25% four times in five, though small ones can be far off."}, "notes": ["The gradients are for atoms at rest. Vzz is the tensor's principal value of largest size. A coupling is the size of eQVzz/h, for the isotope's tabulated quadrupole moment Q (Stone, IAEA, INDC(NDS)-0833, 2021). A site's number counts its element's sites in the structure's order.", "Spin–orbit coupling is left out, which can move the gradients at and beside In. In our tests it moved some heavy elements' by next to nothing, and Bi's in Bi₂Se₃ by over half.", "The remaining notes are on the crystal's structure and ground state.", "r²SCAN puts Cu's and Ag's filled d levels too high, so such a compound's gap is typically 0.6 to 1.1 eV too narrow, and can close."], "structure": {"cell": {"a": 6.769, "b": 7.797, "c": 6.432}, "sites": [["Cu", "4a", 0.0839, 0.1255, 0], ["In", "4a", 0.0869, 0.624, 0.002], ["S", "4a", 0.0714, 0.1117, 0.6425], ["S", "4a", 0.0925, 0.6389, 0.6143]], "relaxed_in": "r²SCAN", "starting_structure": "a calculated one from the Open Quantum Materials Database"}, "values": {"sites": {"Cu": {"Vzz_1e21_V_per_m2": 0.75, "asymmetry": 0.3, "Vzz_axis": "at 72° to its shortest bond (to S)", "isotope": "63Cu", "quadrupole_coupling_size_MHz": 3.97, "highest_NQR_line_MHz": 2.01}, "In": {"Vzz_1e21_V_per_m2": -0.71, "asymmetry": 0.63, "isotope": "115In", "quadrupole_coupling_size_MHz": 13.3, "highest_NQR_line_MHz": 2.14}, "S1": {"Vzz_1e21_V_per_m2": -6.53, "asymmetry": 0.51, "isotope": "33S", "quadrupole_coupling_size_MHz": 11.0, "highest_NQR_line_MHz": 5.71}, "S2": {"Vzz_1e21_V_per_m2": -6.79, "asymmetry": 0.64, "isotope": "33S", "quadrupole_coupling_size_MHz": 11.4, "highest_NQR_line_MHz": 6.08}}}, "ground_state": {"method": "r²SCAN", "program": "dft", "energy_above_hull_meV_per_atom": 0, "magnetic_order": "none"}, "notes_on_the_results": {"notes": ["By Löwdin's projections, Cu's d orbitals hold 9.81 electrons, and dxy + dx²−y² − (dxz + dyz)/2 − dz² is +0.01, with z along the axis of Vzz. These counts move charge from anions to cations, so they compare only between sites with like neighbours, and to about 0.03 electron. A positive imbalance makes Vzz more positive, but uneven p orbitals, which aren't counted, often outweigh it."]}, "run_times": {"this_property": ["r²SCAN single point with electric field gradients (16 atoms, 120 k-points): 31 s on 4 vCPUs (AMD EPYC).", "r²SCAN single point (16 atoms, 120 k-points): 35 s on 4 vCPUs (AMD EPYC).", "Together these used 4.4 vCPU-minutes."]}}